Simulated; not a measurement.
{"formula": "HfZr6Ti", "space_group": "Amm2", "property": "orbital make-up of the electronic states", "method": {"name": "r²SCAN, with Löwdin's projections of the states", "program": "our DFT code", "known_error": "In our tests on 61 crystals, our DFT code and VASP agreed within 0.05 eV on a centre and 1 point on a share nine times in ten, but another choice of orbitals often changes a share by 10 to 60% of itself, and typically moves a centre by 0.1 eV, or by 0.3 for an early metal's d and 0.7 for a metal's p."}, "notes": ["Our DFT code projects the states on free atoms' orbitals, made orthogonal by Löwdin's method, and our own script averages over energy, so counts and shares are approximate.", "A shell's centre is the mean energy of the middle 80% of its filled states, over all its element's atoms, and its marks are the means around their 10% and 90% points. Its count includes its share of the bonds, so a formally empty shell has one too.", "Energies are from the Fermi level, and states are counted down to −17 eV. A shell may have gaps between its marks, so its centre is a mean and needn't be a level. Weight in a distant band can pull a mark far out, and the centre too.", "Densities of states are of both spins, and are converged to about 5%, except beside narrow peaks and in dips. Those at the Fermi level are averaged over about 0.1 eV, so beside a steep edge they take in its tail.", "The rest of the states lies in shells that aren't named, such as most elements' outer s, or in no orbital, as between the atoms. Most metals' empty p shells aren't projected on, so their neighbours' counts and shares take in part of that weight.", "These states are calculated without spin–orbit coupling, which would split Hf 5d."], "structure": {"cell": {"a": 5.074, "b": 6.413, "c": 11.11}, "sites": [["Hf", "2a", 0, 0, 0], ["Zr", "2b", 0.5, 0, 0.1657], ["Zr", "2b", 0.5, 0, 0.6634], ["Zr", "4d", 0, 0.2486, 0.2491], ["Zr", "4e", 0.5, 0.2462, 0.4185], ["Ti", "2a", 0, 0, 0.4996]], "relaxed_in": "r²SCAN", "starting_structure": "a calculated one from the Alexandria database"}, "values": {"filled_shells": {"Hf 5d": {"electrons_per_atom": 3.0, "centre_eV": -1.61, "lower_mark_eV": -2.9, "upper_mark_eV": -0.5}, "Zr 4d": {"electrons_per_atom": 3.1, "centre_eV": -1.61, "lower_mark_eV": -2.9, "upper_mark_eV": -0.5}, "Ti 3d": {"electrons_per_atom": 2.7, "centre_eV": -1.25, "lower_mark_eV": -2.5, "upper_mark_eV": -0.3}}, "states_at_the_fermi_level_per_eV_per_atom": 0.78, "mean_states_per_eV_per_atom_in_ranges_from_the_fermi_level": {"−1.5 to 0 eV": 1.13, "−0.3 to 0 eV": 0.66, "0 to 0.3 eV": 1.29, "0 to 1.5 eV": 1.67}, "shares_at_the_fermi_level_percent": {"Zr 4d": 65, "Ti 3d": 15, "Hf 5d": 8, "the rest": 11}, "states_at_the_fermi_level_per_eV_per_atom_of_its_element": {"Hf 5d": 0.52, "Zr 4d": 0.68, "Ti 3d": 0.97}}, "ground_state": {"method": "r²SCAN", "program": "our DFT code", "energy_above_hull_meV_per_atom": 51, "magnetic_order": "none"}, "notes_on_the_results": {"notes": ["Within 1.5 eV of the Fermi level the density of states, per eV and atom and averaged over about 0.1 eV, is highest (1.92) at +1.05 eV. Within 1.5 eV of the Fermi level it is lowest (0.59) at −0.35 eV."]}, "run_times": {"this_property": ["Our DFT code, r²SCAN single point with density of states (8 atoms, 7×7×7 k-mesh, 1,872-point k-mesh for the density of states): 39 s on 16 vCPUs (AMD EPYC)."]}}